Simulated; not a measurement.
{"formula": "GaAl7O12", "space_group": "R-3", "property": "point defect", "of": {"defect": "N on O's site", "site": ["O", "18f", 0.0025, 0.1565, 0.2523]}, "method": {"name": "r²SCAN supercell at one k-point, searched from several starting structures in PBEsol, relaxed in VASP, given its energies by single points in our DFT code, corrected for its size, and set against HSE06's band edges, with VASP's changes of energy in a larger supercell of 160 atoms", "program": "VASP 6.6.1 for the supercells' structures, with our DFT code for their energies, our DFT code for the band edges and the permittivity, and pydefect 0.10.1 for the correction", "known_error": "Twenty-four acceptors' levels were 0.26 eV from measured ones on average, and mostly too deep; formation energies were 0.5 eV off for Schottky and Frenkel pairs, nearly all in halides, and a like calculation of neutral oxygen vacancies was 0.8 eV off; those tests had no larger supercell, with which 21 acceptors' error fell from 0.22 to 0.16 eV. All those tests but the oxygen vacancies' had VASP's energies for the supercells, and not our DFT code's. The cells weren't relaxed again in our DFT code, which would usually change the energies only slightly. A capture's relaxation and emission peak are more sensitive to that."}, "notes": ["The remaining notes are on the crystal's structure and ground state.", "The gap in r²SCAN is typically 20 to 30% too narrow, by our tests."], "values": {"host_band_gap_eV": 7.4, "stable_charges": [3, 2, 1, 0, -1], "transition_levels": [{"charges": "+3/+2", "above_valence_band_eV": 0.83, "below_conduction_band_eV": 6.57}, {"charges": "+2/+1", "above_valence_band_eV": 1.29, "below_conduction_band_eV": 6.11}, {"charges": "+1/0", "above_valence_band_eV": 1.32, "below_conduction_band_eV": 6.08}, {"charges": "0/-1", "above_valence_band_eV": 2.98, "below_conduction_band_eV": 4.42}], "formation_energy_with_fermi_level_at_valence_band_top_eV": {"+3": -0.19, "+2": 0.64, "+1": 1.93, "0": 3.25, "-1": 6.24}, "formation_energy_with_fermi_level_in_mid_gap_eV": 2.53, "growth_for_these_energies": {"favours_the_defect": "most", "chemical_potentials_from_elements_at_0_K_eV": {"N": -1.03, "O": -3.29}, "in_equilibrium_with": ["the phases into which the crystal would decompose, in its place", "N₂ gas at 1000 K and 1 bar", "solid Al₂O₃ from the Materials Project", "solid GaN from the Materials Project"]}, "unpaired_electrons": {"+3": 0, "+2": 1, "+1": 0, "0": 1, "-1": 0}, "capture_of_a_carrier": {"charge_before": 0, "captures": "electron", "zero_phonon_line_eV": 4.42, "relaxation_energy_eV": null, "mean_phonon_energy_meV": null, "huang_rhys_factor": null, "classical_barrier_to_nonradiative_capture_eV": null, "emission_peak_if_radiative_eV": null, "emission_width_at_300_K_eV": null}}, "structure": {"cell": {"a": 9.575, "c": 13.056}, "sites": [["Ga", "6c", 0, 0, 0.1435], ["Al", "6c", 0, 0, 0.3511], ["Al", "18f", 0.0017, 0.5011, 0.1475], ["Al", "18f", 0.0024, 0.5004, 0.3514], ["O", "18f", 0.0005, 0.347, 0.7513], ["O", "18f", 0.0025, 0.1565, 0.2523], ["O", "18f", 0.0138, 0.179, 0.5833], ["O", "18f", 0.0139, 0.8276, 0.0815]], "relaxed_in": "r²SCAN", "starting_structure": "an ordered model of a disordered alloy, made by putting other elements into a structure from the Materials Project or the Crystallography Open Database and relaxing it with the learned potential PET-OMat"}, "ground_state": {"method": "r²SCAN", "program": "our DFT code", "energy_above_hull_meV_per_atom": 8, "magnetic_order": "none"}, "notes_on_the_results": {"notes": ["Charges from +3 to −1 were calculated, in a supercell of 80 atoms whose images lie 9.6 Å apart. There, at one mean-value k-point, away from Γ, VASP relaxed 125 defect structures with PBEsol, and then, with r²SCAN, the best at each charge that the defect held. A relaxation stops, often at its first step in the second functional, once it is predicted to gain under 4 meV more in the first or 8 meV in the second, and that gain is counted. One that runs out of steps may have up to 50 meV left. The size correction (after Kumagai and Oba) uses a static permittivity of 9.6 to 12.0 by axis. Each of three sites of O had its own search through the charges. The numbers here are for the site O2, on which the defect costs least in r²SCAN, to within 0.05 eV, at a charge of 0. Of the four sites that O has, only three were calculated.", "Aligned by the mean electrostatic potential, HSE06's valence-band top lies 0.88 eV below r²SCAN's, and its conduction-band bottom 0.15 eV above r²SCAN's, whose gap is 6.37 eV with the supercell's settings. Unless it is said below, a deep level stays put while those edges move, so its depth changes by that edge's shift.", "The formation energies and levels are from single points in our DFT code with r²SCAN, at the same k-point, on the structures that VASP relaxed: the perfect cell's and the defect's at charges of +3, +2, +1, 0 and −1. The elements' energies are our DFT code's too, as the chemical potentials are. The structures, the spins, the orbitals that decide which states count, the changes in the larger supercell and the relaxation that follows a capture are VASP's. So are r²SCAN's own gap and band edges above, and the energy by which the perfect crystal traps a carrier, which therefore compares only roughly with the energies here. Any other structure's energy is VASP's, plus the two codes' difference at the nearest of those charges.", "With r²SCAN, VASP also relaxed the states that are stable or nearly so in a larger supercell, of 160 atoms whose images lie 11.9 Å apart, and corrected them likewise. That changed their energies by +0.14 eV at +3, +0.09 eV at +2, +0.03 eV at +1, −0.01 eV at 0 and −0.01 eV at −1. The results include those changes, while the structures, the relaxation that follows a capture and any other state's energy are the first cell's. Counting from the valence-band top, the first cell alone gave (+3/+2) at 0.88 eV; (+2/+1) at 1.35 eV; (+1/0) at 1.36 eV; (0/−1) at 2.98 eV.", "At a charge of −1, it has 3 Al at 1.83 to 1.90 Å and 1 Ga at 1.94 Å, where O had 3 Al at 1.85 to 1.97 Å and 1 Ga at 2.06 Å. At a charge of 0, with one unpaired electron and 73% of the atoms' spin on one N, it has 3 Al at 1.88 to 2.00 Å and 1 Ga at 2.08 Å, where O had 3 Al at 1.85 to 1.97 Å and 1 Ga at 2.06 Å. At a charge of +1, it has 1 O at 1.65 Å and 3 Al at 1.92 to 1.97 Å, where O had 3 Al at 1.85 to 1.97 Å and 1 Ga at 2.06 Å (of which 1 Ga is now 2.30 Å away), and lies 0.3 Å off the site, and one O atom has moved 0.8 Å towards the defect's site. At a charge of +2, with one unpaired electron and 67% of the atoms' spin on one N, it has 1 O at 1.48 Å and 2 Al at 1.96 to 2.07 Å, where O had 3 Al at 1.85 to 1.97 Å and 1 Ga at 2.06 Å (of which 1 Ga is now 2.66 Å away and 1 Al is now 2.09 Å away), and lies 0.6 Å off the site, and one O atom has moved 0.7 Å towards the defect's site. At a charge of +3, it has 2 O at 1.50 Å, where O had 3 Al at 1.85 to 1.97 Å and 1 Ga at 2.06 Å (of which 1 Ga is now 3.21 Å away and 3 Al are now 2.08 to 2.29 Å away), and lies 1.1 Å off the site.", "These energies put the crystal 8 meV per atom above its competing phases of other formulas, which is within the functional's error, so it is taken as level with them, which narrows the chemical potentials' range or fixes them.", "At a charge of 0 the defect can capture an electron from the conduction-band bottom, which frees 4.42 eV. The energy that the atoms then give to phonons is too sensitive to the small forces that were left on the initial structure, so it isn't given, and nor is what follows from it. Any error in HSE06's gap passes into these energies. The electron is taken from its band's edge, though by this method it first traps itself in this crystal, by 0.56 eV, which would lower the zero-phonon line by as much.", "The levels on the other sites are only for information, and are from r²SCAN's energies in the first supercell, counted from HSE06's valence-band top. On O1 it costs 0.20 eV more in mid-gap, and has (+3/+2) at 0.90 eV; (+2/+1) at 1.36 eV; (+1/0) at 1.37 eV; (0/−1) at 3.13 eV. On O3 it costs 0.25 eV more in mid-gap, and has (+3/+2) at 1.06 eV; (+2/0) at 1.31 eV; (0/−1) at 3.12 eV.", "N₂ and O₂ are taken as no richer than at 1000 K and 1 bar, and all else is at 0 K. With the Fermi level less than 0.06 eV above the valence-band top, or less than 1.17 eV below the conduction-band bottom, its energy is below zero, so it would form until it had pushed the Fermi level back.", "The size correction reaches 1.8 eV in the first supercell, so the energy at a charge of +3 is less sure. The level (+3/+2) lies inside r²SCAN's own valence band, and would leave the gap if it moved with that edge to HSE06's. By this method, the last hole at a charge of +3 is bound hardly more deeply, if at all, than one that traps itself in the perfect crystal, which gains 0.85 eV with its self-interaction avoided. So it may belong or pass to the host, and that charge may not be stable. The charge +1 is stable by only 0.01 eV, which is within this method's error, so it may not be stable at all. Only the nearest neighbours are listed, so longer bonds may be left out. An element's sites are numbered in the order in which the structure lists them. HSE06 often makes so wide a gap too narrow, by a few tenths of an eV or, in the widest, by over 2 eV, so levels may lie further from one edge or both than is given, and one just inside the true gap may be missed. The edges' error also passes into the formation energies of charged states, and of those with a shallow or localised carrier."]}, "run_times": {"this_property": ["Our DFT code, r²SCAN single point, 7 runs: from 21 s (40 atoms, 32 k-points) to 60 s (80 atoms, 1 k-point, spin-polarised) on 4 vCPUs, summing to 4.4 min.", "Our DFT code, HSE06 single point with band energies (40 atoms, 3×3×3 k-mesh, bands at 4 k-points): 71 s on 16 vCPUs (AMD EPYC 9R45).", "Our DFT code, r²SCAN single point with band energies (40 atoms, 54 k-points, bands at 4 k-points): 31 s on 4 vCPUs (AMD EPYC 7R43).", "Our DFT code, r²SCAN DFPT Γ-point phonons, permittivity and Born charges with their ground state (40 atoms, 32 k-points, further k-points of its own for the field's response): 69 s on 16 vCPUs (AMD EPYC).", "pydefect, finite-size charge corrections, 132 runs: 2 to 3 s each on 4 vCPUs, summing to 4.8 min.", "Its runs, timed or not, include those on the perfect crystal, and any on an element, but not those behind its hull of competing phases."]}}